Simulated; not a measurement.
{"formula": "HoFe4Al8", "space_group": "I4/mmm", "property": "surface energy and work function", "of": {"face": "(1 1 0)", "terminations": ["2 Al, with 2 Al at 0.73 Å and 2 Fe at 1.71 Å beneath it as cut", "HoFe2, with 2 Al at 1.36 Å beneath it as cut"]}, "method": {"name": "r²SCAN on a slab", "program": "our DFT code", "known_error": "In our r²SCAN tests on four faces of Fe and Ni, work functions were 0.25 to 1.0 eV too low, and Fe's mean surface energy matched measurement; other magnets' are untested."}, "notes": ["The slab was started in the crystal's magnetic order, and no other was tried at the face.", "The surface stress is rough: in our test on one face of a metal, it went from 0.8 to 1.9 N/m with the mesh and the thickness.", "The moments are sizes, for each element's outermost atoms, however deep those lie. Each is within a sphere whose radius is about 0.4 of its atom's shortest bond, so a change in that bond at the face changes the value by that alone.", "The cut breaks 26.1 Fe–Al (2.52 to 2.63 Å), 19.5 Ho–Al (2.97 to 3.16 Å), 6.5 Al–Al (2.73 Å) and 6.5 Ho–Fe (3.32 Å) bonds per nm², for the two new faces together.", "The slab's two sides differ, so its energy and stress are their means, and any pair of numbers is in the order of the terminations.", "The slab is bare and stoichiometric. A learned potential (PET-OMat) chose its cut and starting positions, from which r²SCAN relaxed it, with its middle held. A reconstruction may have been missed, and no other thickness was tried.", "The remaining notes are on the crystal's structure and ground state.", "Ho is calculated as trivalent, with its 4f electrons held in the core, so their moment and levels are left out. Its PAW file is pslibrary's, regenerated with an added f projector that was set by agreement with VASP.", "r²SCAN can give a metal moments that are too large, or that the real one lacks, and can choose the wrong order."], "structure": {"cell": {"a": 8.696, "c": 4.993}, "sites": [["Ho", "2a", 0, 0, 0], ["Fe", "8f", 0.25, 0.25, 0.25], ["Al", "8i", 0.3411, 0, 0], ["Al", "8j", 0.2781, 0.5, 0]], "relaxed_in": "r²SCAN", "starting_structure": "a calculated one from the Materials Project", "slab": {"atoms": 26, "thickness_A": 12.3, "surface_cell": {"a": 4.99, "b": 6.64, "gamma": 67.9}}}, "values": {"mean_surface_energy_J_per_m2": 2.06, "work_function_eV": [4.05, 3.56], "mean_tensile_surface_stress_averaged_over_directions_N_per_m": 0.7, "outer_atoms_move_out_from_slab_middle_A": [{"Al": -0.1}, {"Fe": -0.06, "Ho": 0.01}], "moment_within_spheres_of_topmost_atoms_μB": [{"Fe": 2.1}, {"Fe": 2.76}], "their_moment_within_spheres_in_the_crystal_μB": [{"Fe": 1.99}, {"Fe": 1.99}]}, "ground_state": {"method": "r²SCAN", "program": "our DFT code", "energy_above_hull_meV_per_atom": 0, "magnetic_order_without_4f_moments": "ferromagnetic"}, "notes_on_the_results": {"notes": ["Another cut of this face gives 2.0 J/m², as the mean of its two sides.", "Another cut of this face gives 2.02 J/m²."]}, "run_times": {"this_property": ["The learned potential PET-OMat, first guess at the structure, which DFT may not use (13 atoms): 14 s on 4 vCPUs (AMD EPYC).", "The learned potential PET-OMat, screening and relaxations of candidate slabs, 3 runs (at most 96 atoms): from 56 s (1 face) to 3.1 min (12 faces) on 16 vCPUs (AMD EPYC), summing to 5.2 min.", "Our DFT code, r²SCAN relaxation in a fixed cell, 6 runs (spin-polarised, cell with vacuum): from 58 s (26 atoms, 64 k-points, 4 steps) to 3.3 min (39 atoms, 36 k-points, 7 steps) on 16 vCPUs (AMD EPYC), summing to 11 min.", "Our DFT code, r²SCAN single point, 10 runs (spin-polarised): from 19 s (13 atoms, 11×11×11 k-mesh) to 4.1 min (39 atoms, 81 k-points, cell with vacuum) on 16 vCPUs, summing to 18 min.", "Together these used 8.9 vCPU-hours.", "These runs were for 6 cuts of its faces together."]}}